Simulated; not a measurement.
{"material": "amorphous Al₄₂Y₃₃Hf₂₅ oxide", "nominal_atomic_percent": {"Al": 16.0, "Hf": 9.52, "O": 61.9, "Y": 12.57}, "how_its_cells_were_made": "The learned potential PET-MAD-S 1.6 cooled 6 melts of about 99 atoms (starting temperature 4100 to 4500 K) at 91 to 98 K/ps, with its pressure corrected to DFT's, to 45% of their starting temperature, and then to 300 K in a few ps. VASP, in r²SCAN+rVV10 without spin, then relaxed each glass's atoms and volume at 0 K. Springs kept the hot anions from pairing. So fast a quench leaves more disorder than a real glass has, and the composition may really crystallise or unmix.", "cells": 6, "density": {"method": "The volume that VASP's r²SCAN+rVV10 gave after the learned potential's quench.", "known_error": "It was 4% from the measured density (root mean square) in 45 oxide glasses and dense films.", "g_per_cm3": 5.73}, "thermal_conductivity": {"method": "Calculated by the harmonic theory of Allen and Feldman, in r²SCAN+rVV10 without spin, by our plane-wave PAW DFT code. That relaxed each cell's atoms again at its volume, to 0.003 eV/Å, and found its force constants by perturbation theory, at 500 eV and Γ. They were interpolated to 4×4×4 wavevectors, with the long-ranged forces of the Born charges. A mode's diffusivity sums its couplings to the others by the heat flux, and we gave that sum's delta function a Gaussian's standard deviation of 1.2 to 1.3 meV, which is four spacings of the lower half of the modes. The modes have Bose–Einstein statistics, and the structure is frozen at every temperature. Anharmonicity, the long free paths of sound waves, any electrons' heat and a film's interfaces are left out.", "known_error": "It usually reads low, and it failed its check on films. For about 55 bulk oxide glasses at room temperature, it gave a median 0.8 of the measured value, and 0.65 to 1.1 for eight in ten. About a quarter of those were measured as diffusivities, which we multiplied by our own heat capacities. For 19 oxide and nitride films the median was 0.8 too, but that range was 0.5 to 1.6, and it predicted the changes between one laboratory's films no better than assuming none. In–Zn and In–Ga–Zn oxides read 0.45 to 0.75, and no oxide of Hf or Zr could be checked. Other temperatures are nearly unchecked, and the cold values can be much lower still, as Si₃N₄'s was at 100 K.", "numerical_tests": "In tests on three to fourteen oxide cells each, other k-points, a higher cutoff or HSE06 moved the value at 300 K by under 2%. Twice the atoms moved Al₂O₃'s by 2%, and SiO₂'s by −1 ± 8%. VASP's force constants, with our own sum, agreed within 3% in two cells.", "cautions": ["Some of these results are doubtful; see the notes after them."], "at_300_k_w_per_m_k": 0.886, "its_standard_error_over_the_cells": 0.02, "by_cell_at_300_k_w_per_m_k": {"1": 0.925, "2": 0.888, "3": 0.91, "4": 0.82, "5": 0.86, "6": 0.912}, "thermal_diffusivity_at_300_k_mm2_per_s": 0.363, "by_temperature_w_per_m_k": {"100 K": 0.407, "150 K": 0.585, "200 K": 0.718, "250 K": 0.815, "300 K": 0.886, "400 K": 0.975, "500 K": 1.03, "600 K": 1.06}, "notes_on_the_results": {"cautions": ["In cell 3, some interpolated modes away from Γ are imaginary, and are left out."]}}, "minimum_thermal_conductivity": {"method": "Cahill and Pohl's formula, for comparison, with the speeds of sound from Voigt's averages of VASP's r²SCAN+rVV10 elastic constants. For those a learned potential proposed how the ions follow a strain.", "known_error": "For about 75 oxides and nitrides, the value at 300 K was a median 1.0 times the measured one, and 0.7 to 1.6 for eight in ten. Such cells' Young's moduli average about a fifth under the measured ones, so the speeds are probably a tenth low.", "longitudinal_and_transverse_speeds_km_per_s": [5.5, 2.95], "at_300_k_w_per_m_k": 1.0, "at_high_temperature_w_per_m_k": 1.2}, "thermodynamics": {"method": "Our harmonic sums over the same r²SCAN+rVV10 modes of our DFT code, at constant volume.", "known_error": "They weren't checked against measurements. They leave out anharmonicity, expansion, the glass transition and the configurational entropy.", "heat_capacity_j_per_g_k": {"100 K": 0.162, "150 K": 0.253, "200 K": 0.327, "250 K": 0.384, "300 K": 0.426, "400 K": 0.482, "500 K": 0.515, "600 K": 0.535}, "vibrational_entropy_at_300_k_j_per_k_and_mole_of_atoms": 18.0, "zero_point_energy_mev_per_atom": 74.2}, "vibrations": {"method": "Our sums over the same harmonic r²SCAN+rVV10 modes and Allen–Feldman diffusivities of our DFT code, with the cells pooled. A participation ratio is 1 where all atoms share a mode's energy equally.", "known_error": "They weren't checked against measurements. In four cells of various glasses, VASP's wavenumbers agreed within about 5 cm⁻¹ (root mean square). So small a cell describes the lowest band poorly, and overstates a localised mode's participation ratio.", "columns": ["per cent of the modes", "their mean diffusivity in mm²/s", "per cent of the conductivity at 300 K", "their mean participation ratio at Γ", "per cent of the infrared intensity at Γ, by the Born charges of every cell"], "by_wavenumber_per_cm": {"0 to 100": [6.9, 0.628, 16.3, 0.21, 1.0], "100 to 200": [16.8, 0.413, 25.2, 0.29, 5.6], "200 to 300": [15.6, 0.346, 18.2, 0.42, 14.0], "300 to 400": [14.6, 0.324, 14.3, 0.4, 17.5], "400 to 500": [13.8, 0.321, 11.6, 0.37, 20.1], "500 to 600": [11.0, 0.298, 7.2, 0.32, 14.5], "600 to 700": [8.5, 0.259, 3.9, 0.27, 11.5], "700 to 800": [7.5, 0.205, 2.2, 0.19, 8.4], "800 to 900": [4.3, 0.191, 0.9, 0.13, 5.7], "900 to 1000": [1.0, 0.073, 0.1, 0.03, 1.4], "1000 to 1100": [0.1, 0.018, 0.0, 0.02, 0.1]}}, "dielectric_response": {"method": "Perturbation theory in r²SCAN+rVV10 by our DFT code, on a shifted 2×2×2 mesh, with the ions' part from the harmonic modes at Γ. One soft mode can dominate that part in a cell, so these are medians over every cell.", "known_error": "These weren't themselves checked against measurements. In 356 oxide cells both constants were a median 2% above those of a method in VASP, whose static constant erred by about 25% against measured oxides. That one was 1.6 to 1.8 times too high for five of nine films with much La or Zr, and only 0.4 to 0.6 of the four highest measured constants, those of Nb₂O₅, SrTa₂O₆, LaLuO₃ and a bismuth borate.", "electronic_dielectric_constant": 3.63, "static_dielectric_constant": 15.0, "mean_born_charges_e": {"Al": 2.81, "Hf": 4.63, "O": -2.2, "Y": 3.74}}, "run_times": ["r²SCAN+rVV10 relaxation, perturbation theory with a field and Allen–Feldman sums in our DFT code, 6 runs (97 to 102 atoms): 497 to 732 s each on 16 vCPUs (AMD EPYC)."]}